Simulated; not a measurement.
{"formula": "LuAgSe2", "space_group": "P2_12_12_1", "property": "lattice thermal conductivity", "of": {"temperature_K": 300}, "method": {"name": "the phonons' Boltzmann equation with three-phonon, four-phonon and isotope scattering, and wave-like tunnelling between branches, on forces from r²SCAN", "program": "The DFT code, phono3py 4.13 and FourPhonon 1.3, with our own scripts for the force constants", "known_error": "In our test of r²SCAN near 300 K on 7 crystals with such strongly damped phonons, it was typically a factor of 1.4 from the measured value, and mostly too low."}, "notes": ["The crystal is taken as perfectly ordered, and any mixing of its elements on one kind of site, as in a solid solution, would usually lower the conductivity, and greatly if their masses differ widely.", "The conductivity is a mean over directions, for the perfect lattice as it is at 0 K, whether or not that survives to this temperature.", "The force constants were fitted to the forces in 86 randomly displaced supercells, with Born charges found by perturbation theory with r²SCAN.", "The strongest bonds set the cubic forces' share, which says little of a loosely held atom.", "The carriers' medians are weighted by the heat that each mode carries, and that of the free path needn't be the product of the other two. These medians follow whichever modes still carry the heat, so more scattering can raise them.", "Branches are counted from the lowest at each wavevector.", "The phonons' mesh has 585 wavevectors, and a listed mode's share of the heat is that of all its equivalent wavevectors together. The modes nearest Γ also stand for the longer waves that the mesh misses, so their shares, and those of the lowest frequencies, depend on the mesh. The four-phonon rates are sampled at random, so the lifetime and share of a mode that is scattered mostly that way can be far off.", "Tunnelling between branches is in the conductivity, and is left out of the shares of the heat and of the medians.", "An element's sites are numbered in the order in which the structure lists them.", "Wavevectors q are in the reciprocal axes of the conventional cell.", "The remaining notes are on the crystal's structure and ground state.", "r²SCAN puts Cu's and Ag's filled d levels too high, so such a compound's gap is typically 0.6 to 1.1 eV too narrow, and can close."], "caution": "Some of these results are doubtful; see the notes after them.", "structure": {"cell": {"a": 4.143, "b": 6.815, "c": 13.558}, "sites": [["Ag", "4a", 0.013, 0.2081, 0.377], ["Lu", "4a", 0.2283, 0.7109, 0.3711], ["Se", "4a", 0.2274, 0.585, 0.7261], ["Se", "4a", 0.2323, 0.9827, 0.528]], "relaxed_in": "r²SCAN", "starting_structure": "a calculated one from the Materials Project"}, "values": {"conductivity_W_per_m_K": 0.84, "conductivity_by_axis_W_per_m_K": {"a": 0.85, "b": 0.76, "c": 0.91}, "isotopically_pure_conductivity_W_per_m_K": 0.84, "conductivity_in_100_nm_grains_W_per_m_K": 0.65, "conductivity_by_axis_within_one_100_nm_grain_W_per_m_K": {"a": 0.62, "b": 0.61, "c": 0.72}, "frequency_below_which_heat_is_carried_in_100_nm_grains_cm-1": {"50%": 28, "90%": 89}, "percent_of_heat_by_the_lowest_three_branches_in_100_nm_grains": 54, "lattice_thermal_diffusivity_mm2_per_s": 0.5, "isochoric_heat_capacity_MJ_per_m3_K": 1.68, "heat_carriers": {"median_free_path_nm": 26, "median_speed_km_per_s": 1.6, "median_lifetime_ps": 17, "percent_of_heat_capacity_that_carries_half_the_heat": 0.29}, "frequency_below_which_heat_is_carried_cm-1": {"50%": 20, "90%": 76}, "percent_of_heat_by_frequency_cm-1": {"0 to 20": 48, "20 to 40": 27, "40 to 60": 9, "60 to 80": 6, "80 to 100": 3, "100 to 120": 2, "over 120": 4}, "percent_of_heat_by_branch": {"1": 27, "2": 24, "3": 16, "4": 5, "5": 3, "6": 2, "7 to 48": 23}, "modes_that_carry_the_most_heat": [{"branch": 3, "at": "q = (1/13, 0, 0)", "equivalent_wavevectors": 2, "frequency_cm-1": 20, "speed_km_per_s": 3.0, "lifetime_ps": 38, "percent_of_heat": 4.4}, {"branch": 3, "at": "q = (0, 0, 1/5)", "equivalent_wavevectors": 2, "frequency_cm-1": 18, "speed_km_per_s": 3.5, "lifetime_ps": 37, "percent_of_heat": 4.3}, {"branch": 2, "at": "q = (1/13, 0, 0)", "equivalent_wavevectors": 2, "frequency_cm-1": 12, "speed_km_per_s": 1.9, "lifetime_ps": 76, "percent_of_heat": 3.6}, {"branch": 1, "at": "q = (1/13, 0, 1/5)", "equivalent_wavevectors": 4, "frequency_cm-1": 13, "speed_km_per_s": 1.6, "lifetime_ps": 59, "percent_of_heat": 3.1}, {"branch": 1, "at": "q = (1/13, 0, 0)", "equivalent_wavevectors": 2, "frequency_cm-1": 10, "speed_km_per_s": 1.6, "lifetime_ps": 80, "percent_of_heat": 2.8}, {"branch": 1, "at": "q = (1/13, 1/9, 1/5)", "equivalent_wavevectors": 8, "frequency_cm-1": 16, "speed_km_per_s": 1.6, "lifetime_ps": 32, "percent_of_heat": 2.7}, {"branch": 3, "at": "q = (0, 1/9, 0)", "equivalent_wavevectors": 2, "frequency_cm-1": 18, "speed_km_per_s": 3.2, "lifetime_ps": 24, "percent_of_heat": 2.7}, {"branch": 2, "at": "q = (0, 1/9, 1/5)", "equivalent_wavevectors": 4, "frequency_cm-1": 13, "speed_km_per_s": 1.7, "lifetime_ps": 53, "percent_of_heat": 2.6}], "heat_capacity_weighted_anharmonic_linewidth_percent_of_frequency": 5.8, "cubic_forces_at_classical_thermal_displacements_percent_of_harmonic": 23, "four_phonon_percent_of_heat_carrying_phonons_scattering": 18, "tunnelling_percent_of_conductivity": 26}, "ground_state": {"method": "r²SCAN", "program": "dft", "energy_above_hull_meV_per_atom": 6, "magnetic_order": "none"}, "notes_on_the_results": {"notes": ["The conductivity would be 18% higher without four-phonon scattering, and unchanged in the relaxation-time approximation.", "Our own correction for the longest sound waves, which phono3py's mesh samples poorly, gives 14% of the conductivity.", "The grains' walls are taken to scatter every phonon. The conductivity in grains includes 0.22 W/(m K) of tunnelling, which was calculated again with the walls' scattering added to the modes' widths. The values by axis within one grain include tunnelling.", "Tunnelling isn't calculated again for the mean values without four-phonon scattering and with one isotope of each element, but is held at 0.22 W/(m K).", "By the fitted force constants, the lowest optical mode at Γ is 26 cm⁻¹, with 78% of its kinetic energy on Ag and 16% on Se (14% on Se1); and the lowest mode of the waves that double the cell, at q = (0, 0, 1/2), is 21 cm⁻¹, with 44% of its kinetic energy on Ag, 29% on Lu and 27% on Se (16% on Se1 and 11% on Se2). Under 40 cm⁻¹ the fit can be off by tens of cm⁻¹, and can hide a weak instability. A mode can be low because its atoms are heavy, so these shares needn't show which atom is held most loosely.", "At 300 K its phonons are strongly damped. Heat then also shifts their frequencies, which is left out, and can change the value by a third or more.", "A separate calculation of its harmonic spectrum, by frozen waves, found no imaginary mode at its own wavevectors."]}, "run_times": {"this_property": ["Drawing of randomly displaced supercells: 2 s on 4 vCPUs (AMD EPYC).", "r²SCAN single point, 90 runs: from 14 s (48 atoms, 8 k-points) to 3.2 min (80 atoms, 2×2×2 k-mesh) on 16 vCPUs, summing to 73 min.", "r²SCAN DFPT permittivity and Born charges with their ground state (16 atoms, 48 k-points, further k-points of its own for the field's response): 2.4 min on 16 vCPUs (Intel Xeon).", "phono3py and FourPhonon, phonon Boltzmann transport with three-phonon scattering and randomly sampled four-phonon processes, after a fit of force constants to given forces (16 atoms, 585 three-phonon q-points): 4.0 min on 16 vCPUs (Intel Xeon).", "Together these used 21 vCPU-hours."]}}